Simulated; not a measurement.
{"formula": "K2RuO4", "space_group": "Pnma", "property": "band gap and magnetic moments under pressure", "method": {"name": "r²SCAN, from cells of slightly less and more volume with the shape and atoms relaxed, at 0 K", "program": "dft", "known_error": "In our tests of r²SCAN on nine mostly stiff crystals without moments, the gap's dE/d ln V was on average 1.0 eV from the measured one and its dE/dP 7 meV per GPa, though a soft crystal's error per GPa can be many times that, and those tests say nothing of a magnet's slopes."}, "notes": ["The remaining notes are on the crystal's structure and ground state.", "r²SCAN can choose the wrong magnetic order, or give one to a crystal that really has none."], "caution": "Some of these results are doubtful; see the notes after them.", "structure": {"cell": {"a": 7.75, "b": 6.07, "c": 10.66}, "sites": [["K", "4c", 0, 0.25, 0.2065], ["K", "4c", 0.1525, 0.25, 0.5677], ["Ru", "4c", 0.2117, 0.25, 0.9202], ["O", "4c", 0.3173, 0.25, 0.069], ["O", "4c", 0.4861, 0.25, 0.5644], ["O", "8d", 0.212, 0.5129, 0.3408]], "relaxed_in": "r²SCAN", "starting_structure": "a calculated one from the Materials Project"}, "values": {"gap_slope_with_pressure_meV_per_GPa": -11.5, "gap_slope_with_log_volume_eV": 0.28, "least_direct_gap_slope_with_log_volume_eV": 0.22, "log_moment_slope_with_log_volume": 0.05, "hydrostatic_bulk_modulus_GPa": 24.5}, "ground_state": {"method": "r²SCAN", "program": "dft", "energy_above_hull_meV_per_atom": 33, "band_gap_eV": 1.34, "magnetic_order": "antiferromagnetic"}, "notes_on_the_results": {"notes": ["With 2% less and more volume (steps of 0.02 in ln V), and the shape and atoms relaxed, in the same magnetic order, the pressure changes by +0.52 and −0.46 GPa, which is a bulk modulus of 24.5 GPa. Each 1% of volume changes a by 0.25%, b by 0.48% and c by 0.28%.", "The r²SCAN gap changes by −6 meV when squeezed and by +6 meV when stretched, so dE/d ln V is 0.28 eV and dE/dP is −11.5 meV per GPa.", "The least direct gap changes by −4 meV when squeezed and by +5 meV when stretched, so its dE/d ln V is 0.22 eV and its dE/dP is −9.1 meV per GPa.", "The integral of the spin density's size, which is 0.30 μB per atom, changes by −0.11% when squeezed and by +0.10% when stretched, so d ln m/d ln V is 0.05.", "Its elastic constants didn't settle whether the structure is mechanically stable, and these results are for it with its symmetry kept.", "A slope of under 1 eV in the volume is within the method's error, so even its sign is unsure.", "The remaining notes are on the crystal's structure and ground state.", "The crystal lies 33 meV per atom above another structure of this formula, one built by analogy with a form of Na₂RuO₄, in space group P2_1/c.", "Without a U, the gap in r²SCAN of a compound with moments on an open d shell can be several times too narrow.", "The ground state leaves out spin–orbit coupling, which is strong on Ru, and can change or remove the moments, and with them the order and any gap."]}, "run_times": {"this_property": ["r²SCAN relaxation in a fixed cell, 9 runs (56 atoms, 54 k-points, spin-polarised): from 87 s (2 steps) to 3.0 min (6 steps) on 16 vCPUs (AMD EPYC), summing to 19 min.", "r²SCAN single point with band energies, 3 runs (56 atoms, 54 k-points, spin-polarised): from 78 s to 96 s (both of those: bands at 24 k-points) on 16 vCPUs (AMD EPYC), summing to 4.3 min.", "Together these used 6.3 vCPU-hours."]}}